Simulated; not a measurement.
{"material": "amorphous TiO₂", "defect": "Mg in place of Ti", "method": "These results are calculated by density functional theory, in the hybrid HSE06 unless a key names another functional. The film is modelled by 6 periodic cells, with no surface, which were chosen from 8 for a low energy and a wide gap. First the learned potential PET-MAD-S 1.6 quenched them from the melt at about 50 K/ps, with springs to keep hot anions from pairing. r²SCAN then aged each by keeping whichever of over 100 local disturbances lowered it, and r²SCAN+rVV10 relaxed it to zero stress. Plain r²SCAN then relaxed its atoms once more. Each site is a random Ti atom of a cell. The film only relaxes about the defect, and isn't melted or annealed with it, so an impurity that was there during growth may be bonded otherwise. Our plane-wave PAW DFT code relaxed each charge at fixed volume and spin, first in r²SCAN (500 eV) from distorted starts and from the neighbouring charges' structures, and then in HSE06 (450 eV) from the best of those, at Γ. Spin–orbit coupling and zero-point motion are left out. Charged cells have Kumagai and Oba's correction, and vertical levels that of Gake et al., both in our own code, with the film's dielectric constants from perturbation theory in r²SCAN, at Γ in one to three of its cells.", "known_error": "In our tests, mostly on vacancies, H and main-group guests in oxides and nitrides, a site's thermodynamic level in HSE06 moved by 0.05 eV in VASP at the same structures (root mean square), by 0.2 in a cell four times as large, and by 0.2 with 60% more starts, which moved a mean of six sites by 0.1. Most hardly moved, and a few by 1 eV or more. Those starts moved HSE06's vertical levels by 0.4 eV, and formation energies in both HSE06 and r²SCAN by 0.2, apart from two sites in Si₃N₄. Where we compared them, HSE06's gaps of such cells lay from about 1.5 eV under measured ones (SiO₂ and AlN) to about 1 over (Nb₂O₅), so whether a level near an edge is in a real film's gap isn't settled.", "check_against_measurements": "In HSE06, eleven vertical levels in amorphous oxides were 0.9 eV from measured absorption, photoemission and detrapping energies (root mean square), which misses our bar of 0.6, though an absorption also has the attraction that these leave out. The error in a change was 1.2 eV, against 2.1 for predicting none. HSE06's thermodynamic levels in two silicate glasses failed against redox potentials in melts: under 80% of pairs were in order, and changes were worse than predicting none. A melt compensates each charge and these cells don't, and the errors follow the defect's charge, by about 1 eV for each unit.", "definitions": "A level is the Fermi level at which two relaxed charges are equal in energy, whatever barrier lies between them. A vertical level keeps the atoms of its first charge, and has no attraction between electron and hole. Each method's edges are its own highest filled and lowest empty levels of the same cell with nothing added. They can be tail states, and they and the film's own traps can lie on the miscoordinated atoms that a fast quench leaves. U is the level at which a charge gains an electron less that at which it loses one. It is given only at sites where every carrier is on or beside the defect, and the spin on the Mg changes in both steps with no bond between anions made or broken, so its mean needn't be the difference of the mean levels. A carrier counts as spread if under about half of it lies in a sphere of 15 atoms' volume. So small a cell can't hold a shallow, hydrogen-like state. A state with no unpaired electron is spin-restricted. Each method has its own state of each charge, which is the lowest that it found, except that one with a spread carrier has to be 0.7 eV lower to count, and one with a carrier trapped elsewhere 0.5 eV. Charges that weren't tried can be lower, as the film itself can trap further carriers. A bond is any contact within 0.45 Å of the covalent radii's sum that no third atom bridges at over 80°. Formation energies have the Fermi level at the method's own valence edge, and exchange atoms with hcp Mg and ω-Ti. They leave out what the glass itself gained, where undoing the defect shows a gain. If the Mg held all the change, its formal valence would be the charge plus 4. An atom's spin or share is that in its Voronoi cell.", "charges_tried": ["0", "−1", "−2"], "site": "6 of 6", "place_angstrom": [10.16, 6.58, 10.28], "bonds_of_the_Ti_that_was_there_in_r2scan": "O at 1.83, O at 1.92, O at 1.94, O at 1.95, O at 1.97, O at 2.07 Å", "the_host_cells_atoms_by_number_of_bonds_in_r2scan": {"O": {"2": 15, "3": 45, "4": 12}, "Ti": {"5": 8, "6": 23, "7": 5}}, "structure_before_relaxing_made_from_the_r2scan_host": {"lattice_angstrom": [[10.582, -0.169, -0.152], [-0.168, 10.951, 0.12], [-0.153, 0.122, 10.548]], "positions_angstrom": {"O1": [-0.01, 3.15, 8.22], "O2": [9.37, 5.27, 8.88], "O3": [4.66, -0.02, 1.69], "O4": [3.52, 3.83, 6.7], "O5": [1.16, 2.45, 2.52], "O6": [7.96, 3.39, 7.78], "O7": [9.93, 7.89, 6.51], "O8": [0.43, 7.26, 8.75], "O9": [1.83, 9.92, 9.15], "O10": [1.32, 9.81, 6.56], "O11": [4.61, 10.17, 10.16], "O12": [5.74, 5.97, 4.16], "O13": [5.62, 3.78, 8.56], "O14": [8.03, 3.57, 0.27], "O15": [0.67, 0.61, 4.63], "O16": [9.16, 1.46, 3.09], "O17": [7.42, 1.65, 5.21], "O18": [1.47, 5.74, 0.22], "O19": [4.72, 2.76, 0.78], "O20": [10.18, -0.33, 0.87], "O21": [1.76, 2.77, 5.14], "O22": [5.36, 8.09, 8.54], "O23": [0.26, 4.29, 3.61], "O24": [9.64, 9.71, 8.53], "O25": [5.68, 10.99, 4.35], "O26": [4.63, 3.5, 3.89], "O27": [6.1, 4.71, 1.46], "O28": [6.47, 1.17, 0.17], "O29": [2.71, 4.11, 1.88], "O30": [10.23, 8.82, 3.35], "O31": [8.55, 1.42, 9.38], "O32": [7.33, 10.29, 2.22], "O33": [3.77, 10.02, 7.43], "O34": [6.11, 7.77, 0.71], "O35": [7.59, 6.44, 2.45], "O36": [2.42, 8.8, 2.45], "O37": [0.41, 1.0, 9.59], "O38": [1.6, 11.02, 2.26], "O39": [7.51, 7.66, 5.13], "O40": [1.88, 4.78, 8.23], "O41": [8.64, 7.13, 0.03], "O42": [3.81, 5.35, 9.89], "O43": [2.73, 7.62, 7.74], "O44": [9.64, 6.5, 4.27], "O45": [8.19, 5.31, 6.35], "O46": [0.36, 5.3, 6.32], "O47": [4.0, 1.53, 8.75], "O48": [7.36, 9.68, 10.12], "O49": [9.75, 5.23, 1.09], "O50": [1.84, 1.57, 7.21], "O51": [6.51, 9.68, 6.74], "O52": [2.88, 5.04, 4.55], "O53": [3.11, 10.13, 4.9], "O54": [6.7, 5.86, 9.69], "O55": [5.56, 5.92, 6.8], "O56": [6.58, 1.99, 2.82], "O57": [8.51, 10.13, 4.84], "O58": [3.34, 1.38, 3.77], "O59": [4.65, 8.32, 5.73], "O60": [1.79, 7.45, 5.09], "O61": [7.66, 7.31, 7.89], "O62": [5.93, 3.48, 5.94], "O63": [0.57, 8.12, 0.8], "O64": [5.29, 8.68, 2.81], "O65": [2.96, 7.82, 10.3], "O66": [0.15, 3.09, 0.41], "O67": [2.66, 1.29, 0.13], "O68": [7.97, 4.11, 4.16], "O69": [9.87, 2.75, 5.64], "O70": [4.68, 1.25, 6.09], "O71": [1.31, 6.26, 2.64], "O72": [4.0, 6.35, 1.9], "Ti73": [6.78, 5.05, 8.0], "Ti74": [7.83, 5.43, 0.76], "Ti75": [2.17, 0.76, 5.47], "Ti76": [6.95, 7.91, 9.56], "Ti77": [2.37, 7.3, 1.41], "Ti78": [5.65, 1.98, 4.56], "Ti79": [6.58, 2.72, 1.18], "Ti80": [0.74, 4.36, 1.75], "Ti81": [4.63, 4.91, 5.28], "Ti82": [11.09, 9.3, 1.92], "Ti83": [7.84, 5.87, 4.22], "Ti84": [0.95, 1.36, 0.87], "Ti85": [4.27, 4.63, 0.94], "Ti86": [-0.04, 2.32, 4.13], "Ti87": [3.79, 9.01, 8.99], "Ti88": [0.86, 6.01, 4.39], "Ti89": [5.02, 10.27, 5.98], "Ti90": [7.78, 0.33, 3.63], "Ti91": [4.69, 2.73, 7.41], "Ti92": [8.13, 3.26, 5.85], "Ti93": [9.2, 3.14, 9.23], "Ti94": [3.24, 10.59, 3.04], "Ti95": [9.7, 6.07, 7.18], "Ti96": [6.29, 7.83, 6.63], "Ti97": [2.78, 3.29, 3.62], "Ti98": [9.21, 8.47, 4.88], "Ti99": [4.68, 1.02, -0.04], "Ti100": [2.35, 6.23, 9.11], "Ti101": [1.21, 3.59, 6.98], "Ti102": [0.48, 9.05, 8.02], "Ti103": [9.09, -0.21, 9.76], "Ti104": [2.06, 0.79, 8.9], "Ti105": [2.75, 8.54, 6.1], "Ti106": [5.65, 6.99, 2.47], "Ti107": [5.99, 9.63, 1.24], "Mg108": [10.16, 6.58, 10.28]}}, "gap_in_hse06_ev": 4.19, "gap_in_r2scan_ev": 2.93, "levels": [{"charges": "0/−1", "above_valence_edge_in_hse06_ev": 2.38, "below_conduction_edge_in_hse06_ev": 1.81, "above_valence_edge_in_r2scan_ev": 1.37, "notes_on_hse06": ["Here a carrier lies mainly on the film's atoms beyond the defect's first neighbours at charge 0 and −1, in a trap that the film has anyway or that the defect made."]}, {"charges": "−1/−2", "above_valence_edge_in_hse06_ev": 1.3, "below_conduction_edge_in_hse06_ev": 2.89, "above_valence_edge_in_r2scan_ev": 0.62, "notes_on_hse06": ["Here a carrier lies mainly on the film's atoms beyond the defect's first neighbours at charge −1, in a trap that the film has anyway or that the defect made."]}, {"charges": "0/−2", "above_valence_edge_in_hse06_ev": 1.84, "below_conduction_edge_in_hse06_ev": 2.35, "above_valence_edge_in_r2scan_ev": 0.99, "notes_on_hse06": ["Here a carrier lies mainly on the film's atoms beyond the defect's first neighbours at charge 0, in a trap that the film has anyway or that the defect made."]}], "states_in_hse06": [{"charge": "0", "unpaired_electrons": 0, "carriers": "some trapped elsewhere in the film", "lowest_of_the_charges_tried_at_fermi_levels": "below 1.84 eV", "formation_energy_in_r2scan_ev": 4.31, "bonds_of_the_added_Mg": "O at 1.93, O at 1.98, O at 2.02, O at 2.02, O at 2.06, O at 2.29 Å", "new_bonds_between_anions": ["O6–O13 at 1.42 Å"], "trapped_pairs": [{"what": "two holes, in a new bond", "mainly_on": [{"atom": "O6", "from_the_added_atom_angstrom": 4.8, "bonds": "O at 1.42, Ti at 2.00, Ti at 2.31, Ti at 2.31 Å"}, {"atom": "O13", "from_the_added_atom_angstrom": 5.4, "bonds": "O at 1.42, Ti at 1.98, Ti at 2.07 Å"}]}], "unpaired_electrons_tried_in_either_method": [0, 2], "starts": {"HSE06": 4, "r²SCAN": 16}, "largest_force_ev_per_angstrom": 0.032, "relaxed_positions_of_atoms_that_moved_over_0.15_angstrom": {"O1": [-0.3, 3.18, 8.11], "O2": [9.13, 5.19, 8.77], "O4": [3.72, 3.88, 6.78], "O6": [7.54, 3.39, 7.89], "O13": [6.22, 3.48, 8.39], "O40": [1.78, 4.65, 8.25], "Ti73": [7.07, 5.33, 8.04], "Ti88": [1.1, 5.96, 4.4], "Ti92": [8.08, 3.33, 5.65], "Ti93": [9.22, 3.16, 9.47], "Ti101": [1.02, 3.52, 7.02]}}, {"charge": "−1", "unpaired_electrons": 1, "carriers": "some trapped elsewhere in the film", "formation_energy_in_r2scan_ev": 5.67, "correction_included_in_hse06_ev": 0.17, "bonds_of_the_added_Mg": "O at 1.92, O at 1.99, O at 2.01, O at 2.02, O at 2.06, O at 2.31 Å", "atoms_with_most_spin": [{"atom": "O13", "spin": 0.56, "from_the_added_atom_angstrom": 5.5, "bonds": "Ti at 1.89, Ti at 1.94 Å"}, {"atom": "O6", "spin": 0.42, "from_the_added_atom_angstrom": 4.8, "bonds": "Ti at 1.99, Ti at 2.02, Ti at 2.15 Å"}], "other_minima": [{"uncorrected_energy_over_this_in_hse06_ev": 0.15, "unpaired_electrons": 1}, {"uncorrected_energy_over_this_in_hse06_ev": 0.58, "unpaired_electrons": 1}], "unpaired_electrons_tried_in_either_method": [1], "starts": {"HSE06": 3, "r²SCAN": 10}, "largest_force_ev_per_angstrom": 0.033, "relaxed_positions_of_atoms_that_moved_over_0.15_angstrom": {"O1": [-0.14, 3.17, 8.15], "O2": [9.15, 5.19, 8.78], "O6": [7.78, 3.37, 7.76], "O13": [5.89, 3.7, 8.49], "Ti73": [7.03, 5.2, 8.03]}}, {"charge": "−2", "unpaired_electrons": 0, "lowest_of_the_charges_tried_at_fermi_levels": "above 1.84 eV", "formation_energy_in_r2scan_ev": 6.29, "correction_included_in_hse06_ev": 0.33, "bonds_of_the_added_Mg": "O at 1.92, O at 1.99, O at 1.99, O at 2.03, O at 2.07, O at 2.26 Å", "unpaired_electrons_tried_in_either_method": [0, 2], "starts": {"HSE06": 2, "r²SCAN": 9}, "largest_force_ev_per_angstrom": 0.021, "relaxed_positions_of_atoms_that_moved_over_0.15_angstrom": {"O2": [9.22, 5.19, 8.79], "O49": [9.7, 5.13, 1.2]}}]}